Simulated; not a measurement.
{"material": "amorphous Ge₄₁S₂₂Te₂₀Se₁₇", "family": "selector and phase-change alloys", "design": {"base": "Ge", "second": "S", "second_percent": 22, "third": "Te", "third_percent": 20, "fourth": "Se", "fourth_percent": 17}, "nominal_atomic_percent": {"Ge": 41.0, "S": 22.0, "Se": 17.0, "Te": 20.0}, "method": "One cell of this glass, which learned potentials quenched from the melt and DFT then relaxed. One cell's values scatter about the glass's. The melts were cooled under a load, which was chosen to bring six trial glasses near their measured densities. So fast a quench leaves more disorder than a real glass has, and the composition may really crystallise or unmix. VASP then calculated the cells in r²SCAN+rVV10 at one k-point, without spin. A cell counts as relaxed if no force is over 0.15 eV/Å. A learned potential proposes how the ions follow a strain or a field, and directions in which it slides are pinned. That can leave one cell's modulus a fifth too high. The moduli are Voigt's averages, an upper bound. Neighbours are counted within 0.4 Å of the sum of their covalent radii but not across four-membered rings, and their means are over the atoms. The mean bond length averages each kind of bond's median. The formation energy is from the elements' crystals and molecules, whose runs had their own cutoff and k-meshes, with no correction. The electrons' responses are plain r²SCAN's. The spectrum is of independent electrons on a finer mesh, with the empty bands raised by HSE06's shift. Tauc's line is fitted where α is 100,000 to 400,000 per cm. The index is at 1550 nm, from that spectrum alone. The index leaves out the defects' absorption, below the Tauc gap or under 0.25 eV in r²SCAN. A nearly gapless cell's index can be a fifth from the others'.", "check_against_measurements": {"summary": "Against measurements on chalcogenide films and glasses, this method's mean error, and its root-mean-square error in a change, were: density 3% low and 4% (32 cases, and 1 with no value); Young's modulus 14% low and 20% (32 cases); index 7% high and 11% (18 cases); dielectric constant κ 4% high and 24% (8 cases, and 2 with no value); Tauc gap 22% low and 29% (27 cases). Over amorphous materials of all sorts, they were 1% high and 2% for 50 bond lengths, and 1% high and 13% for 53 coordination numbers. Between like materials the Tauc gap did no better than predicting no change. There were too few cases to judge dielectric constant κ. No formation energy or thermal conductivity was compared.", "properties": {"density": {"bar": "met", "least_change_taken_as_resolved": "10%"}, "Young's modulus": {"bar": "missed, with an error in a change of 20%, against a bar of 13% and 44% for predicting no change", "least_change_taken_as_resolved": "22%"}, "refractive index": {"bar": "missed, with an error in a change of 11%, against a bar of 3.5% and 22% for predicting no change", "least_change_taken_as_resolved": "13%"}, "mean bond length": {"bar": "missed, with an error in a change of 2.7% among films, against a bar of 2% and 22% for predicting no change", "least_change_taken_as_resolved": "4%"}, "mean coordination number": {"bar": "missed, with an error in a change of 13% (15% among films), against a bar of 10% and 69% for predicting no change", "least_change_taken_as_resolved": "17%"}}, "failed": {"Tauc gap, between like materials": "an error in a change of 29%, against a bar of 9% and 24% for predicting no change"}}, "atoms_in_the_cell": {"Ge": 41, "S": 22, "Se": 17, "Te": 20}, "density_g_per_cm3": 4.398, "youngs_modulus_gpa": 26.244, "mean_coordination": 2.86, "mean_bond_length_angstrom": 2.468, "formation_energy_ev_per_atom": -0.116, "static_dielectric_constant": 16.392, "refractive_index": 3.322, "tauc_gap_ev": 0.861, "bulk_modulus_gpa": 18.813, "shear_modulus_gpa": 10.353, "electronic_dielectric_constant": 9.822, "hse06_gap_between_levels_at_gamma_ev": 0.929, "failures": [], "structure_from_the_learned_potential": {"cubic_cell_side_angstrom": 14.201, "positions_angstrom": {"Ge": [[3.488, 3.545, 5.589], [13.923, 7.161, 8.705], [2.615, 1.988, 2.532], [10.687, 13.843, 12.968], [7.189, 10.28, 5.518], [11.904, 4.812, 9.04], [6.063, 2.112, 3.439], [6.043, 9.392, 3.498], [12.448, 12.281, 10.481], [1.422, 13.91, 13.625], [6.922, 0.174, 9.124], [11.393, 8.615, 2.292], [10.033, 11.342, 7.579], [5.997, 5.405, 7.846], [1.396, 13.978, 9.242], [3.963, 1.228, 6.663], [8.752, 11.484, 10.847], [5.366, 6.183, 10.228], [10.003, 3.221, 2.99], [0.436, 11.319, 0.738], [9.252, 4.1, 6.596], [2.317, 9.387, 9.097], [0.645, 13.097, 3.654], [5.129, 0.992, 0.078], [11.127, 10.494, 4.012], [2.621, 7.557, 12.831], [9.132, 1.506, 8.682], [3.901, 2.544, 11.13], [11.334, 8.648, 10.646], [13.027, 10.002, 5.868], [4.368, 9.635, 0.636], [3.08, 6.061, 1.953], [5.93, 10.377, 7.744], [7.65, 9.724, 1.68], [8.71, 1.384, 0.269], [0.127, 7.233, 1.664], [8.653, 7.845, 12.427], [4.533, 7.618, 5.862], [8.76, 3.826, 10.116], [12.938, 13.577, 6.645], [12.094, 1.034, 3.709]], "S": [[7.987, 2.282, 6.823], [4.265, 10.482, 2.678], [11.632, 7.074, 8.674], [1.84, 7.801, 2.916], [10.832, 13.132, 6.232], [0.87, 10.911, 2.879], [5.47, 3.973, 4.686], [1.816, 0.823, 7.342], [10.937, 4.007, 10.834], [12.617, 13.244, 2.889], [7.003, 0.078, 0.907], [5.677, 1.893, 12.326], [8.655, 3.42, 1.156], [12.672, 14.057, 12.105], [6.378, 7.612, 7.104], [10.167, 12.815, 9.682], [10.6, 0.394, 0.859], [4.416, 7.389, 0.29], [13.413, 1.255, 5.519], [10.797, 7.137, 12.262], [13.267, 14.078, 8.887], [9.873, 1.267, 4.073]], "Se": [[8.617, 5.603, 8.373], [0.383, 11.969, 6.014], [5.376, 7.103, 3.688], [4.577, 2.949, 1.389], [12.21, 10.341, 8.104], [2.418, 10.167, 13.59], [6.456, 10.323, 13.893], [0.409, 8.426, 10.562], [12.441, 6.554, 2.947], [1.095, 5.689, 0.197], [12.341, 3.119, 2.553], [0.058, 4.827, 9.173], [9.022, 1.147, 12.127], [1.75, 3.724, 3.88], [0.899, 1.567, 0.996], [11.513, 3.572, 7.064], [3.761, 13.328, 14.16]], "Te": [[9.143, 11.759, 2.359], [5.27, 2.371, 8.962], [5.746, 13.173, 7.085], [3.961, 0.27, 3.938], [13.074, 9.079, 0.209], [7.348, 5.379, 11.905], [3.048, 5.786, 6.997], [10.047, 11.28, 13.078], [2.37, 11.91, 10.36], [3.232, 5.046, 11.264], [0.407, 7.881, 6.298], [9.139, 7.647, 1.277], [9.459, 8.942, 5.427], [3.719, 10.056, 6.194], [6.425, 12.598, 11.017], [1.494, 1.531, 11.316], [9.084, 5.27, 4.291], [4.599, 8.677, 10.749], [7.583, 12.679, 4.571], [8.638, 9.116, 9.79]]}}, "structure_relaxed_by_dft": {"cubic_cell_side_angstrom": 14.196, "positions_angstrom": {"Ge": [[3.224, 3.614, 5.604], [13.807, 7.18, 8.555], [2.575, 2.065, 2.478], [10.745, 13.748, 12.964], [7.174, 10.322, 5.601], [11.824, 4.807, 8.966], [5.997, 2.21, 3.529], [6.059, 9.453, 3.558], [12.665, 12.216, 10.441], [1.492, 13.796, 13.626], [6.88, 0.245, 9.12], [11.474, 8.484, 2.164], [9.877, 11.603, 7.582], [5.863, 5.476, 7.822], [1.473, 14.003, 9.274], [4.025, 1.305, 6.54], [8.713, 11.48, 10.829], [5.335, 6.167, 10.271], [10.059, 3.234, 2.918], [0.518, 11.292, 0.841], [9.14, 4.027, 6.507], [2.257, 9.458, 9.096], [0.683, 13.059, 3.694], [5.202, 0.984, 0.145], [10.975, 10.04, 4.066], [2.856, 7.634, 12.813], [9.105, 1.472, 8.642], [4.003, 2.589, 11.231], [11.266, 8.676, 10.639], [12.872, 10.104, 5.828], [4.491, 9.664, 0.638], [3.169, 5.974, 1.926], [5.878, 10.45, 7.84], [7.73, 9.744, 1.771], [8.791, 1.364, 0.242], [0.234, 7.109, 1.56], [8.608, 7.822, 12.462], [4.459, 7.761, 5.85], [8.696, 3.743, 10.058], [12.949, 13.716, 6.719], [12.163, 1.086, 3.735]], "S": [[7.942, 2.166, 6.752], [4.263, 10.468, 2.69], [11.515, 7.06, 8.612], [1.91, 7.744, 2.829], [10.826, 13.376, 6.319], [0.766, 10.812, 3.014], [5.309, 4.003, 4.81], [2.01, 0.304, 7.201], [10.898, 3.98, 10.766], [12.641, 13.249, 2.977], [7.086, 0.111, 1.001], [5.785, 1.873, 12.388], [8.767, 3.437, 1.04], [12.8, 13.843, 12.228], [6.256, 7.702, 7.189], [10.198, 12.803, 9.735], [10.645, 0.313, 0.864], [4.609, 7.428, 0.263], [13.514, 1.343, 5.535], [10.789, 7.179, 12.281], [13.329, 14.185, 8.949], [9.935, 1.317, 4.069]], "Se": [[8.474, 5.519, 8.291], [0.264, 11.964, 6.057], [5.418, 7.152, 3.736], [4.56, 2.984, 1.346], [11.96, 10.32, 7.998], [2.511, 10.215, 13.623], [6.586, 10.509, 13.99], [0.37, 8.385, 10.433], [12.498, 6.442, 2.805], [1.209, 5.509, 0.2], [12.397, 3.114, 2.484], [14.19, 4.843, 8.982], [9.11, 1.079, 12.092], [1.678, 3.876, 3.705], [0.872, 1.436, 1.006], [11.42, 3.578, 6.979], [3.859, 13.299, 0.036]], "Te": [[9.424, 11.661, 2.577], [5.224, 2.431, 8.986], [5.827, 13.167, 7.032], [3.895, 0.305, 3.875], [13.185, 9.045, 0.142], [7.338, 5.349, 11.899], [2.828, 5.98, 6.867], [9.965, 11.231, 13.087], [2.006, 11.849, 10.585], [3.202, 5.047, 11.378], [0.255, 7.942, 6.11], [9.151, 7.604, 1.287], [9.302, 8.706, 5.532], [3.701, 10.232, 6.143], [6.366, 12.594, 10.943], [1.59, 1.566, 11.314], [8.978, 5.227, 4.214], [4.6, 8.696, 10.739], [7.687, 12.755, 4.734], [8.584, 9.096, 9.794]]}}, "run_times": ["melt and quench on a learned NEP in LAMMPS, and an anneal on PET-MAD-S 1.6, 6 runs (100 atoms): 1,096 to 1,120 s each on 4 vCPUs (AMD EPYC).", "r²SCAN+rVV10 relaxation in VASP, 6 runs (100 atoms): 452 to 2,426 s each on 16 vCPUs (AMD EPYC, Intel Xeon).", "r²SCAN response to a field in VASP, 4 runs (100 atoms): 2,675 to 3,487 s each on 16 vCPUs (AMD EPYC).", "r²SCAN+rVV10 force constants in VASP, 4 runs (100 atoms): 378 to 1,926 s each on 16 vCPUs (AMD EPYC, Intel Xeon).", "r²SCAN+rVV10 elastic constants in VASP, 6 runs (100 atoms): 861 to 1,587 s each on 16 vCPUs (AMD EPYC).", "HSE06 levels in VASP, 4 runs (100 atoms): 173 to 272 s each on 16 vCPUs (AMD EPYC, Intel Xeon).", "r²SCAN optical spectrum in VASP, 4 runs (100 atoms): 350 to 796 s each on 16 vCPUs (AMD EPYC, Intel Xeon)."]}